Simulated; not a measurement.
{"series": "Capture at the levels of Hf_Si–N_O in α-quartz SiO₂", "what_changes": "the charge", "about": "These values are gathered from the members' own records, and the series may have further members that aren't given here. A pair of members is compared in the methods that have both. The methods disagree on it if two put it in opposite orders, each by more than any stated margin, and it's otherwise too close to tell if one is within that margin. Signs are counted likewise. A percentage is null where the mean size is within the margin. Agreement between methods doesn't show that they're right.", "quantities": [{"quantity": "the level above the valence band, in eV", "methods_and_checks": ["DFT, in supercells of 120 to 224 sites, with the screened hybrid HSE06, r²SCAN with 1/ε∞ of exact exchange (DD-r²SCAN), the middle-range hybrid HISS and plain r²SCAN. Each has its own band edges and its own curves, along the line between the two charges' minima. A small v is a vacancy. HSE06's levels passed their lab check, missing 55 measured ones, mostly in Si, Ge and GaN, by 0.13 eV on average (10% of the gap), while HISS's and r²SCAN's failed it. HSE06's differences within a host missed by 0.14 eV, nearly their own mean size, its only three in oxides were about 0.4 eV too shallow, and no gate oxide or silicon nitride was checked."], "members": [{"member": "(+1/0)", "note": "Its own record has further notes. In Hf_Si–N_O(+1), Hf has left its site.", "HSE06": 1.76, "DD-r²SCAN": 3.58, "HISS": 2.5, "r²SCAN": 0.88}, {"member": "(0/-1)", "note": "Its own record has further notes.", "HSE06": 3.72, "DD-r²SCAN": 5.6, "HISS": 4.51, "r²SCAN": 2.85}], "agreement": {"margin": 0.03, "all methods": {"on_each_member's_sign": {"agree": 2, "disagree": 0}, "on_each_pair's_order": {"disagree": 0}}, "DD-r²SCAN against HSE06": {"on_each_member's_sign": {"agree": 2, "disagree": 0}, "on_each_pair's_order": {"disagree": 0}, "mean_difference": 1.85, "mean_absolute_difference_as_percent_of_the_mean_size": 67.5, "mean_absolute_difference_in_changes_between_members_as_percent_of_their_mean_size": 3.1}, "HISS against HSE06": {"on_each_member's_sign": {"agree": 2, "disagree": 0}, "on_each_pair's_order": {"disagree": 0}, "mean_difference": 0.765, "mean_absolute_difference_as_percent_of_the_mean_size": 27.9, "mean_absolute_difference_in_changes_between_members_as_percent_of_their_mean_size": 2.6}, "r²SCAN against HSE06": {"on_each_member's_sign": {"agree": 2, "disagree": 0}, "on_each_pair's_order": {"disagree": 0}, "mean_difference": -0.875, "mean_absolute_difference_as_percent_of_the_mean_size": 31.9, "mean_absolute_difference_in_changes_between_members_as_percent_of_their_mean_size": 0.5}}}, {"quantity": "the mean of the two charges' relaxation energies, in eV", "methods_and_checks": ["DFT, in supercells of 120 to 224 sites, with the screened hybrid HSE06, r²SCAN with 1/ε∞ of exact exchange (DD-r²SCAN), the middle-range hybrid HISS and plain r²SCAN. Each has its own band edges and its own curves, along the line between the two charges' minima. A small v is a vacancy. These missed their lab check: 20 in HSE06, mostly in GaN, were too large by 0.17 eV on average (53% of their mean), as an offset and not a factor, though changes within a host were good to 28%."], "members": [{"member": "(+1/0)", "note": "Its own record has further notes. In Hf_Si–N_O(+1), Hf has left its site. r²SCAN's rests on an extended curve.", "HSE06": 1.96, "DD-r²SCAN": 2.21, "HISS": 2.18, "r²SCAN": 1.74}, {"member": "(0/-1)", "note": "Its own record has further notes.", "HSE06": 1.2, "DD-r²SCAN": 1.28, "HISS": 1.27, "r²SCAN": 1.15}], "agreement": {"margin": 0.03, "all methods": {"on_each_member's_sign": {"agree": 2, "disagree": 0}, "on_each_pair's_order": {"disagree": 0}}, "DD-r²SCAN against HSE06": {"on_each_member's_sign": {"agree": 2, "disagree": 0}, "on_each_pair's_order": {"disagree": 0}, "mean_difference": 0.165, "mean_absolute_difference_as_percent_of_the_mean_size": 10.4, "mean_absolute_difference_in_changes_between_members_as_percent_of_their_mean_size": 22.4}, "HISS against HSE06": {"on_each_member's_sign": {"agree": 2, "disagree": 0}, "on_each_pair's_order": {"disagree": 0}, "mean_difference": 0.145, "mean_absolute_difference_as_percent_of_the_mean_size": 9.2, "mean_absolute_difference_in_changes_between_members_as_percent_of_their_mean_size": 19.7}, "r²SCAN against HSE06": {"on_each_member's_sign": {"agree": 2, "disagree": 0}, "on_each_pair's_order": {"disagree": 0}, "mean_difference": -0.135, "mean_absolute_difference_as_percent_of_the_mean_size": 8.5, "mean_absolute_difference_in_changes_between_members_as_percent_of_their_mean_size": 22.4}}}, {"quantity": "the classical barrier to capturing a hole, in eV, where the level is in the gap and the curves give one under 2.5", "methods_and_checks": ["DFT, in supercells of 120 to 224 sites, with the screened hybrid HSE06, r²SCAN with 1/ε∞ of exact exchange (DD-r²SCAN), the middle-range hybrid HISS and plain r²SCAN. Each has its own band edges and its own curves, along the line between the two charges' minima. A small v is a vacancy. These missed their lab check: half of 16 in HSE06 were 0.12 to 2.3 eV where the measured activation energy is under 0.09, so a high one doesn't show that the real capture is slow."], "members": [{"member": "(+1/0)", "note": "Its own record has further notes. In Hf_Si–N_O(+1), Hf has left its site. r²SCAN's rests on an extended curve.", "HSE06": 0.04, "r²SCAN": 0.04}, {"member": "(0/-1)", "note": "Its own record has further notes. HSE06's, HISS's and r²SCAN's rest on an extended curve."}]}]}